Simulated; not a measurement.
{"material": "5 layers of WS₂, stacked as AbA CaC AbA CaC AcA", "series": ["5 layers of WS₂: the stacking changes"], "method": "Plane-wave PAW DFT in VASP, with static nuclei and a dipole correction, for a free-standing stack. It's relaxed in r²SCAN+rVV10 at 380 eV and 12×12 k-points, and again in each of rev-vdW-DF2, optB86b-vdW and LDA, on that method's own lattice. The lattice is the lone layer's. HSE06-D3(BJ) gives single points on the r²SCAN+rVV10 structures, at 350 eV and 6×6 k-points. Levels are generalised Kohn–Sham ones, on the mesh and the lines of symmetry, or for HSE06 on its mesh and at the main method's edges and valleys. Spin–orbit coupling is left out unless it's named, and starts with spin were tried in r²SCAN+rVV10. Each layer's type of structure is assumed, and it may never have been made in that form. The stacking is chosen, and keeps its threefold symmetry. It needn't be the lowest. The FFT grids are set by hand, so that compared runs share them, and VASP warns wherever one is under its accurate size.", "definitions": "A stacking's letters are its planes' sites from the bottom, with capitals for the anions and a space between layers. Two layers are parallel if the sites run the same way from the first plane of each to its second. The binding energy is against the layers alone on the same lattice, per area of one interface, and a spacing is between the facing planes of atoms. The potential's step is the electrostatic potential in the vacuum above less that below, and so is positive where the dipole points up. An electron's vacuum level is that much higher below than above. The polarisation is the dipole per area, which is ε₀ times the step. The moved electrons are those that cross the middle of a gap as the layers are put together.", "known_errors": ["Against measurements, r²SCAN+rVV10's mean absolute error, as a share of their mean, is 16% for the steps of BN's and four dichalcogenides' parallel stacks of 2 to 6 layers (chiefly Wang et al., arXiv:2108.07659, and Cao et al., arXiv:2407.20303; 14 values, mostly too low; 18% in changes between like cases, with 13 of 16 the right way; mark met); 0.3% for hexagonal layers' lattice constants, against their bulk crystals' (11 values, mostly too high; 2.2% in changes between like cases, with 53 of 53 the right way; mark met); 1.6% for the distances between layers' middles, against their bulk crystals' (13 values, mostly too high; 3.4% in changes between like cases, with 67 of 67 the right way; mark met). The marks are our own, and were set beforehand.", "r²SCAN+rVV10's steps are 10% off measured ones in bilayers and 20% in thicker stacks, for BN and dichalcogenides. It puts MoS₂'s above those of WS₂, MoSe₂ and WSe₂, where the one study of all four puts it lowest.", "The LDA has no long-range dispersion. Its binding energies in an early sample of bilayers differ from r²SCAN+rVV10's by 34% (144 cases, mostly below, and 50% at worst).", "Band edges and gaps weren't checked against measurements. These methods' gaps, HSE06's included, are usually under a free layer's quasiparticle gap."], "layers": [{"layer": "WS₂", "structure": "trigonal prismatic (H)", "r²SCAN+rVV10": {"own_lattice_constant_A": 3.173, "strain_percent": 0.0, "size_of_its_own_step_V": 0.0}}], "each_layer_against_the_one_below": ["parallel", "parallel", "parallel", "antiparallel"], "lattice_constant_A": {"r²SCAN+rVV10": 3.173, "rev-vdW-DF2": 3.17, "optB86b-vdW": 3.168, "LDA": 3.131}, "binding_energy_meV_per_A2": {"r²SCAN+rVV10": 22.42, "LDA": 12.23}, "spacings_from_the_bottom_A": {"r²SCAN+rVV10": [3.129, 3.119, 3.119, 3.137], "rev-vdW-DF2": [3.051, 3.05, 3.05, 3.056], "optB86b-vdW": [3.068, 3.066, 3.066, 3.076], "LDA": [2.939, 2.942, 2.942, 2.949]}, "potential's_step_mV": {"r²SCAN+rVV10": 54.2, "rev-vdW-DF2": 61.1, "optB86b-vdW": 57.4, "LDA": 79.7, "HSE06-D3(BJ)": 48.4}, "methods_agree_on_its_sign": "yes", "polarisation_pC_per_m": {"r²SCAN+rVV10": 0.48, "rev-vdW-DF2": 0.541, "optB86b-vdW": 0.508, "LDA": 0.706, "HSE06-D3(BJ)": 0.429}, "rise_of_the_mean_potential_at_the_atoms_from_each_layer_to_the_next_mV": {"r²SCAN+rVV10": [60.7, -54.2, 54.0, -7.2], "rev-vdW-DF2": [68.5, -59.8, 59.7, -8.4], "rev-vdW-DF2 with spin–orbit coupling": [68.0, -59.2, 59.0, -8.3], "optB86b-vdW": [63.9, -56.2, 56.0, -7.3], "LDA": [90.4, -77.1, 76.7, -12.2], "HSE06": [54.4, -48.7, 48.5, -6.5]}, "electrons_moved_up_across_each_gap_1e12_per_cm2": {"r²SCAN+rVV10": [-1.74, 1.74, -1.7, 0.1]}, "gap_eV": {"r²SCAN+rVV10": 1.246, "rev-vdW-DF2": 1.071, "rev-vdW-DF2 with spin–orbit coupling": 0.959, "optB86b-vdW": 1.103, "LDA": 0.946, "HSE06": 1.697}, "valence_and_conduction_edges_against_the_vacuum_above_eV": {"r²SCAN+rVV10": [-5.295, -4.048], "rev-vdW-DF2": [-5.329, -4.258], "rev-vdW-DF2 with spin–orbit coupling": [-5.324, -4.365], "optB86b-vdW": [-5.301, -4.198], "LDA": [-5.24, -4.294], "HSE06": [-5.5, -3.804]}, "their_places": {"r²SCAN+rVV10": ["Γ, with 6%, 27%, 41%, 22% and 4% on the layers from the bottom", "0.53 of the way from Γ to K, with 5%, 20%, 24%, 34% and 17% on the layers from the bottom"], "rev-vdW-DF2 with spin–orbit coupling": ["Γ, with 6%, 27%, 42%, 22% and 4% on the layers from the bottom", "0.53 of the way from Γ to K, with 9%, 29%, 26%, 30% and 6% on the layers from the bottom"], "HSE06": ["Γ, with 6%, 27%, 41%, 22% and 4% on the layers from the bottom", "K, with 0%, 50%, 0%, 50% and 0% on the layers from the bottom"]}, "r²SCAN+rVV10_structure": {"cell_A": [[2.7482, -1.5867, 0.0], [2.7482, 1.5867, 0.0], [0.0, 0.0, 43.0]], "fractional_positions": {"S": "0.0000 0.0000 0.1727; 0.0000 0.0000 0.2455; 0.6667 0.6667 0.3183; 0.6667 0.6667 0.3910; 0.0000 0.0000 0.4636; 0.0000 0.0000 0.5363; 0.6667 0.6667 0.6089; 0.6667 0.6667 0.6817; 0.0000 0.0000 0.7546; 0.0000 0.0000 0.8274", "W": "0.3333 0.3333 0.2091; 0.0000 0.0000 0.3547; 0.3333 0.3333 0.5000; 0.0000 0.0000 0.6453; 0.6667 0.6667 0.7910"}}, "run_times": ["r²SCAN+rVV10 relaxation in VASP, 3 runs (3 atoms): 62 to 98 s each on 8 vCPUs (AMD EPYC).", "r²SCAN+rVV10 relaxation in VASP (15 atoms): 807 s on 16 vCPUs (AMD EPYC).", "r²SCAN+rVV10 single point and bands in VASP (15 atoms): 341 s on 32 vCPUs (Intel Xeon).", "rev-vdW-DF2 relaxation in VASP, 3 runs (3 to 15 atoms): 80 to 311 s each on 8 vCPUs (AMD EPYC).", "rev-vdW-DF2 single point and bands in VASP (15 atoms): 343 s on 16 vCPUs (AMD EPYC).", "rev-vdW-DF2 single point and bands with spin–orbit coupling in VASP (15 atoms): 1,131 s on 32 vCPUs (AMD EPYC).", "optB86b-vdW relaxation in VASP, 3 runs (3 to 15 atoms): 68 to 440 s each on 8 vCPUs (AMD EPYC).", "optB86b-vdW single point and bands in VASP (15 atoms): 253 s on 16 vCPUs (Intel Xeon).", "LDA relaxation in VASP, 3 runs (3 to 15 atoms): 35 to 781 s each on 8 vCPUs (AMD EPYC).", "LDA single point and bands in VASP (15 atoms): 268 s on 16 vCPUs (AMD EPYC).", "r²SCAN+rVV10 single points with spin in VASP (15 atoms): 1,536 s on 16 vCPUs (Intel Xeon).", "r²SCAN+rVV10 single points of the layers, together and alone, in VASP (15 atoms): 360 s on 16 vCPUs (AMD EPYC).", "HSE06-D3(BJ) single point in VASP (15 atoms): 1,090 s on 32 vCPUs (Intel Xeon)."]}